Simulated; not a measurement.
{"formula": "Zn2PdO4", "space_group": "P4_122", "property": "orbital make-up of the electronic states", "method": {"name": "r²SCAN, with Löwdin's projections of the states", "program": "our DFT code", "known_error": "In our tests on 61 crystals, our DFT code and VASP agreed within 0.05 eV on a centre and 1 point on a share nine times in ten, but another choice of orbitals often changes a share by 10 to 60% of itself, and typically moves a centre by 0.1 eV, or by 0.3 for an early metal's d and 0.7 for a metal's p."}, "notes": ["Our DFT code projects the states on free atoms' orbitals, made orthogonal by Löwdin's method, and our own script averages over energy, so counts and shares are approximate.", "A shell's centre is the mean energy of the middle 80% of its filled states, over all its element's atoms, and its marks are the means around their 10% and 90% points. Its count includes its share of the bonds, so a formally empty shell has one too.", "What a shell has below the lowest energy that is counted, as in the 2s bands of N, O and F, is left out, so its count can be short.", "In our tests against measurement (in arXiv:1505.05245 and arXiv:2007.11150), r²SCAN put the d states of Zn and Cd 1.6 to 3.2 eV too high.", "Energies are from the valence-band top, and states are counted down to −12 eV, or −17 for Zn 3d. A shell may have gaps between its marks, so its centre is a mean and needn't be a level. Weight in a distant band can pull a mark far out, and the centre too.", "The shares of the highest filled and the lowest empty state are means over any states that are degenerate with them. Those within 0.3 eV can differ, since a flatter band nearby can outweigh that state.", "The rest of the states lies in shells that aren't named, such as most elements' outer s, or in no orbital, as between the atoms. Most metals' empty p shells aren't projected on, so their neighbours' counts and shares take in part of that weight.", "The remaining notes are on the crystal's structure and ground state.", "The gap of an oxide of Zn, Cd, In or tetravalent Sn in r²SCAN is often half the real one."], "values": {"filled_shells": {"Zn 3d": {"electrons_per_atom": 9.9, "centre_eV": -4.43, "lower_mark_eV": -5.8, "upper_mark_eV": -2.3}, "Pd 4d": {"electrons_per_atom": 7.9, "centre_eV": -3.72, "lower_mark_eV": -6.4, "upper_mark_eV": -0.9}, "O 2p": {"electrons_per_atom": 5.1, "centre_eV": -3.21, "lower_mark_eV": -6.2, "upper_mark_eV": -0.5}}, "shares_within_0.3_eV_of_the_valence_band_top_percent": {"O 2p": 69, "Zn 3d": 17, "Pd 4d": 12, "the rest": 3}, "shares_within_0.3_eV_of_the_conduction_band_bottom_percent": {"Pd 4d": 44, "O 2p": 42, "Zn 3d": 1, "the rest": 12}, "shares_of_the_highest_filled_state_percent": {"O 2p": 72, "Zn 3d": 19, "Pd 4d": 8, "the rest": 1}, "shares_of_the_lowest_empty_state_percent": {"Pd 4d": 43, "O 2p": 39, "Zn 3d": 1, "the rest": 17}}, "structure": {"cell": {"a": 6.024, "c": 8.437}, "sites": [["Zn", "4a", 0, 0.2352, 0], ["Zn", "4c", 0.2516, 0.2516, 0.375], ["Pd", "4b", 0.5, 0.2481, 0], ["O", "8d", 0.0186, 0.2616, 0.7541], ["O", "8d", 0.2563, 0.4802, 0.9874]], "relaxed_in": "r²SCAN", "starting_structure": "a calculated one from the Alexandria database"}, "ground_state": {"method": "r²SCAN", "program": "our DFT code", "energy_above_hull_meV_per_atom": 0, "magnetic_order": "none"}, "run_times": {"this_property": ["Our DFT code, r²SCAN single point with density of states (28 atoms, 48 k-points, 567-point k-mesh for the density of states): 49 s on 16 vCPUs (AMD EPYC)."]}}